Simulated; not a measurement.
{"formula": "RbFeMo2O8", "space_group": "P-3m1", "property": "the optical frequencies, with the atoms that move in each", "method": {"name": "lattice dynamics at Γ, starting from the crystal as relaxed in HSEsol", "program": "our DFT code", "as_run": ["Our DFT code calculated the vibrations at Γ by perturbation theory in HSEsol, for the relaxed crystal, in its magnetic order and averaged over that order's domains. The force constants come from a coarser k-mesh than usual, on which soft polar vibrations come out too soft."], "in_general": "The harmonic frequencies at the zone centre of the primitive cell are calculated in the ground state's own method and magnetic order, for a metal or an insulator. They leave out the longitudinal shift, anharmonicity and the rest of the zone, so they can't show that a crystal is stable. Against 15 or more crystals' measurements, r²SCAN's and HSE06's highest frequency was typically 2 or 3% off, more if soft. Our DFT code gives the force constants, or VASP the forces on displaced atoms, from which our own scripts take them. The scripts impose the crystal's symmetry and the acoustic sum rule, and find the modes."}, "notes": ["Our DFT code calculated the vibrations at Γ by perturbation theory in HSEsol, for the relaxed crystal, in its magnetic order and averaged over that order's domains. The force constants come from a coarser k-mesh than usual, on which soft polar vibrations come out too soft."], "caution": "Some of these results are doubtful; see the notes after them.", "structure": {"cell": {"a": 5.656, "c": 7.457}, "sites": [["Rb", "1a", 0, 0, 0], ["Fe", "1b", 0, 0, 0.5], ["Mo", "2d", "1/3", "2/3", 0.2698], ["O", "2d", "1/3", "2/3", 0.0417], ["O", "6i", 0.1624, 0.8376, 0.3429]], "relaxed_in": "HSEsol", "starting_structure": "a calculated one from the Materials Project"}, "values": {"lowest_optical_vibration_at_Γ_in_cm⁻¹": null, "highest_vibration_at_Γ_without_the_longitudinal_shift_in_cm⁻¹": null}, "notes_on_the_results": {"notes": ["This tool's values are printed only as calculated, and are too unsure to count as results. It has a soft vibration that may be polar, which may need a finer k-mesh than is used for a cell of this size.", "Optical vibrations at Γ in cm⁻¹, each with the element that has the largest share of its kinetic energy: 30 (100% O), 54 (×2, 75% O), 57 (×2, 79% Rb), 100 (81% Rb), 135 (100% O), 142 (×2, 94% O), 149 (×2, 69% O), 160 (76% Mo), 235 (×2, 75% Fe), 267 (54% Fe), 304 (×2, 96% O), 347 (×2, 94% O), 356 (×2, 83% O), 371 (95% O), 371 (63% O), 376 (×2, 72% O), 794 (×2, 79% O), 823 (×2, 79% O), 913 (83% O), 995 (81% O), 1015 (97% O), 1025 (100% O). In a polar crystal these are the transverse frequencies.", "Each element's frequency in cm⁻¹, if one of its atoms moved in every primitive cell, all in step, with the other atoms held, as a root mean square over sites and directions: Rb 72, Fe 257, Mo 427 and O 532. The root mean square of all the frequencies at Γ, with the three acoustic ones as zero, is 474 cm⁻¹."]}, "run_times": {"this_calculation": ["Our DFT code, HSEsol DFPT Γ-point phonons with their ground state (24 atoms, 12 k-points, spin-polarised): 62 min on 32 vCPUs (AMD EPYC)."]}}